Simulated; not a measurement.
{"formula": "Mg2ZnO3", "space_group": "Cmc2_1", "property": "phonon spectrum", "method": {"name": "harmonic phonons by finite displacements in r²SCAN", "program": "The DFT code for the forces and phonopy 4.13 for the interpolation, with our own scripts for the force constants and sums", "known_error": "In our tests of r²SCAN on insulators without moments, the highest optical frequency at Γ, without any longitudinal shift, was typically 1.3% from the measured one (91 crystals) and the entropy at 298 K 1.2% (62), with nine in ten within about 6 and 4%, but one soft polar mode was 30% too low."}, "notes": ["The force constants are from frozen waves at 6 distinct wavevectors, on a superlattice that is at least 10 Å across.", "The LO–TO splitting is from Born charges and ε∞ found by perturbation theory with r²SCAN.", "The optical frequencies at Γ are without the shift of the longitudinal modes.", "The sums over the modes are given whether or not the crystal survives to each temperature, and leave out anharmonicity and thermal expansion.", "An instability between the calculated wavevectors could be missed, as could a weak one to a uniform strain.", "The Debye temperature is that of a Debye spectrum with the same mean frequency, and can lie far from the usual one, which rests on the sound waves.", "The dispersion's lines are in the reciprocal axes of the conventional cell, and run from Γ up to the wave that doubles the primitive cell. A point with * is interpolated, which is least sure for the lowest branches, and can make a real mode imaginary. At ζ = 0 the longitudinal modes have their shift for that direction.", "Wavevectors q are in the reciprocal axes of the conventional cell.", "The remaining notes are on the crystal's structure and ground state.", "The gap in r²SCAN is typically 20 to 30% too narrow, by our tests."], "caution": "The crystal's structure or ground state is in some doubt; see the notes after the results.", "structure": {"cell": {"a": 9.781, "b": 5.645, "c": 5.131}, "sites": [["Mg", "8b", 0.1663, 0.168, 0], ["Zn", "4a", 0, 0.3324, 0.4979], ["O", "4a", 0, 0.3329, 0.8865], ["O", "8b", 0.1677, 0.1648, 0.3856]], "relaxed_in": "r²SCAN", "starting_structure": "a calculated one from the Alexandria database"}, "values": {"has_imaginary_modes": false, "highest_frequency_cm-1": 692, "optical_frequencies_at_gamma_cm-1": [133, 134, 173, 191, 208, 221, 246, 276, 281, 286, 340, 345, 377, 378, 411, 422, 456, 463, 474, 481, 501, 507, 508, 511, 526, 528, 530, 534, 542, 544, 549, 555, 561], "highest_longitudinal_frequency_at_gamma_cm-1": 692, "frequencies_at_zone_boundary_cm-1": {"q = (0, 0, 1/2)": [101, 101, 101, 101, 121, 121, 145, 145, 237, 237, 259, 259, 265, 265, 389, 389, 407, 407, 440, 440, 487, 487, 500, 500, 505, 505, 526, 526, 536, 536, 549, 549, 555, 555, 623, 623], "q = (1, 0, 0)": [108, 112, 116, 141, 145, 162, 164, 165, 245, 248, 263, 264, 285, 293, 323, 364, 393, 405, 422, 451, 470, 476, 486, 496, 505, 507, 512, 521, 533, 537, 544, 550, 555, 564, 619, 662], "q = (1/2, 1/2, 0)": [111, 113, 120, 126, 128, 168, 188, 206, 216, 226, 232, 261, 302, 314, 349, 365, 378, 385, 430, 453, 468, 471, 491, 493, 505, 509, 510, 520, 540, 541, 545, 545, 557, 563, 627, 651], "q = (1, 0, 1/2)": [124, 124, 140, 140, 152, 152, 181, 181, 190, 190, 213, 213, 304, 304, 325, 325, 410, 410, 441, 441, 467, 467, 503, 503, 520, 520, 531, 531, 536, 536, 552, 552, 599, 599, 608, 608], "q = (1/2, 1/2, 1/2)": [124, 124, 138, 138, 152, 152, 187, 187, 191, 191, 209, 209, 289, 289, 345, 345, 398, 398, 441, 441, 476, 476, 501, 501, 520, 520, 524, 524, 542, 542, 554, 554, 588, 588, 617, 617]}, "dispersion_cm-1": {"(ζ, 0, 0)": {"ζ = 0": [0, 0, 0, 133, 134, 173, 191, 208, 221, 251, 276, 281, 287, 340, 345, 378, 378, 411, 422, 456, 463, 481, 487, 501, 507, 508, 526, 528, 530, 534, 542, 544, 549, 550, 555, 692], "ζ = 1/2*": [62, 65, 113, 145, 148, 166, 175, 183, 218, 234, 267, 285, 285, 327, 334, 363, 389, 408, 422, 453, 473, 478, 488, 498, 499, 509, 520, 529, 532, 536, 537, 545, 553, 558, 585, 681], "ζ = 1": [108, 112, 116, 141, 145, 162, 164, 165, 245, 248, 263, 264, 285, 293, 323, 364, 393, 405, 422, 451, 470, 476, 486, 496, 505, 507, 512, 521, 533, 537, 544, 550, 555, 564, 619, 662]}, "(0, ζ, 0)": {"ζ = 0": [0, 0, 0, 133, 134, 173, 191, 210, 221, 246, 276, 281, 286, 341, 345, 377, 378, 412, 422, 463, 472, 474, 481, 507, 508, 511, 520, 528, 530, 533, 534, 542, 549, 555, 561, 690], "ζ = 1/2*": [95, 105, 118, 133, 138, 168, 172, 194, 219, 228, 235, 292, 298, 317, 328, 375, 381, 382, 430, 454, 464, 481, 488, 496, 499, 502, 508, 516, 537, 539, 541, 546, 550, 601, 608, 654], "ζ = 1": [108, 112, 116, 141, 145, 162, 164, 165, 245, 248, 263, 264, 285, 293, 323, 364, 393, 405, 422, 451, 470, 476, 486, 496, 505, 507, 512, 521, 533, 537, 544, 550, 555, 564, 619, 662]}, "(0, 0, ζ)": {"ζ = 0": [0, 0, 0, 133, 134, 173, 194, 208, 221, 246, 276, 281, 286, 340, 345, 377, 379, 411, 456, 462, 463, 474, 501, 501, 508, 511, 526, 528, 530, 531, 542, 544, 549, 555, 561, 659], "ζ = 1/4*": [57, 58, 111, 126, 126, 147, 171, 194, 200, 225, 240, 275, 280, 328, 384, 385, 386, 403, 450, 450, 473, 478, 496, 502, 506, 508, 528, 529, 532, 533, 546, 551, 554, 560, 577, 650], "ζ = 1/2": [101, 101, 101, 101, 121, 121, 145, 145, 237, 237, 259, 259, 265, 265, 389, 389, 407, 407, 440, 440, 487, 487, 500, 500, 505, 505, 526, 526, 536, 536, 549, 549, 555, 555, 623, 623]}}, "density_of_states": {"bin_width_cm-1": 40, "percent_of_modes": [0, 1, 5, 10, 7, 7, 5, 4, 3, 7, 4, 8, 13, 16, 5, 3, 2, 0]}, "mean_frequency_cm-1": 377, "mean_frequency_by_element_cm-1": {"Mg": 360, "Zn": 186, "O": 452}, "debye_temperature_of_the_mean_frequency_K": 723, "widest_gap_cm-1": 9, "branch_groups": [{"branches": 18, "range_cm-1": [0, 412], "kinetic_energy_percent": {"Mg": 43, "Zn": 31, "O": 26}}, {"branches": 18, "range_cm-1": [421, 692], "kinetic_energy_percent": {"O": 74, "Mg": 24}}], "zero_point_energy_meV_per_atom": 70.1, "vibrational_free_energy_meV_per_atom": {"50 K": 70, "100 K": 69, "200 K": 62, "298 K": 48, "600 K": -31, "1000 K": -190}, "vibrational_entropy_J_per_K_mol_atoms": {"50 K": 0.8, "100 K": 3.5, "200 K": 10.5, "298 K": 17.1, "600 K": 31.9, "1000 K": 44.0}, "isochoric_heat_capacity_J_per_K_mol_atoms": {"50 K": 2.1, "100 K": 6.4, "200 K": 14.1, "298 K": 18.6, "600 K": 23.0, "1000 K": 24.2}, "isochoric_specific_heat_at_298_K_J_per_g_K": 0.69, "mean_on_site_force_constant_N_per_m": {"Mg": 219, "Zn": 177, "O": 211}, "rms_displacement_along_one_axis_at_298_K_Å": {"Mg": 0.078, "Zn": 0.08, "O": 0.079}, "rms_displacement_along_one_axis_at_0_K_Å": {"Mg": 0.05, "Zn": 0.042, "O": 0.054}, "rms_displacement_by_axis_at_298_K_Å": {"Mg": {"a": 0.076, "b": 0.075, "c": 0.083}, "Zn": {"a": 0.079, "b": 0.079, "c": 0.084}, "O": {"a": 0.078, "b": 0.077, "c": 0.083}}}, "ground_state": {"method": "r²SCAN", "program": "dft", "energy_above_hull_meV_per_atom": 72, "magnetic_order": "none"}, "notes_on_the_results": {"notes": ["The zone's boundary is listed only where a wave doubles the cell. The softest mode there has 60% of its kinetic energy on Zn, 22% on O and 18% on Mg, and moves the atoms mostly along b. Zn moves furthest.", "The remaining notes are on the crystal's structure and ground state.", "Another structure of this formula, one from the Materials Project in space group P-3m1, lies 38 meV per atom below the crystal."]}, "run_times": {"this_property": ["r²SCAN single point, 23 runs (12 atoms, 128 k-points): 15 to 27 s each on 4 vCPUs (AMD EPYC), summing to 8.0 min.", "r²SCAN single point, 66 runs (24 atoms, 64 k-points): 10 to 19 s each on 16 vCPUs (AMD EPYC), summing to 15 min.", "r²SCAN DFPT permittivity and Born charges with their ground state (12 atoms, 72 k-points, further k-points of its own for the field's response): 10 s on 16 vCPUs (AMD EPYC).", "phonopy, phonon spectrum and thermal properties from given force constants (12 atoms): 4 s on 4 vCPUs (AMD EPYC).", "phonopy, phonon density of states from given force constants (12 atoms): 2 s on 4 vCPUs (AMD EPYC).", "phonopy, phonon dispersion from given force constants (12 atoms): 1 s on 4 vCPUs (AMD EPYC).", "Together these used 4.6 vCPU-hours."]}}